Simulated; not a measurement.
{"formula": "Ce4GePo3", "space_group": "I4/mmm", "property": "Bader charges", "method": {"name": "r²SCAN+rVV10, with Bader's analysis of the density", "program": "our DFT code", "known_error": "In our tests on over 100 crystals, our DFT code's and VASP's mean charges of an element differed by 0.01 e in the median, and by about 0.3 e at most, in perchlorates, where our DFT code's match a calculation with all the electrons."}, "notes": ["Sites are numbered by element in the order of the structure's list, and are given only where an element's atoms differ by 0.05 e or more.", "A Bader charge is not an oxidation state: in a salt it's usually smaller, and in an alloy it also counts how the atoms share the space.", "Our own script averages the atoms' charges, and gives any maximum of the density on a bond between two like atoms of a non-metal or metalloid to those atoms.", "Electrons between the atoms, as in an electride, count as an atom's unless the density has a maximum there.", "The values leave out spin–orbit coupling.", "The remaining notes are on the crystal's structure and ground state.", "One compound that might be among its lowest competing phases, Ce₁₀Po₁₉ (structure by analogy, space group P4_2/n, with 58 atoms in its primitive cell), went uncalculated, so the energy above the hull may be too low.", "Nearly all the compounds of Po from which the hull is built are copies of like elements' compounds, so a missing competing phase is likelier than usual.", "r²SCAN leaves the 4f electron of trivalent Ce at the Fermi level, which can make an insulator a metal. A partly filled 4f shell has several states in r²SCAN, and a calculation can end in one that is up to 0.1 eV per atom above the lowest.", "r²SCAN+rVV10 can give a metal moments that are too large, or that the real one lacks, and can choose the wrong order."], "caution": "The crystal's structure or ground state is in some doubt; see the notes after the results.", "values": {"mean_charges_e": {"Ce": 1.46, "Ge": -1.89, "Po": -1.31}, "charges_of_unlike_sites_e": {"Ce1": 1.49, "Ce2": 1.43}, "mean_basin_volumes_Å3": {"Ce": 24.5, "Ge": 40.5, "Po": 44.3}}, "structure": {"cell": {"a": 6.463, "c": 12.99}, "sites": [["Ce", "4c", 0, 0.5, 0], ["Ce", "4e", 0, 0, 0.2311], ["Ge", "2a", 0, 0, 0], ["Po", "2b", 0, 0, 0.5], ["Po", "4d", 0, 0.5, 0.25]], "relaxed_in": "r²SCAN+rVV10", "starting_structure": "a calculated one, made by putting other elements into a structure from the Materials Project or the Crystallography Open Database, with its cell estimated from like compounds, by learned potentials and a fit to DFT's volumes"}, "ground_state": {"method": "r²SCAN+rVV10", "program": "our DFT code", "energy_above_hull_meV_per_atom": 48, "magnetic_order": "ferromagnetic", "kind_of_order_is_decided_in_this_method": false}, "notes_on_the_results": {"notes": ["The remaining notes are on the crystal's structure and ground state.", "The magnetic order is undecided, since the runs disagree on how the lowest states rank.", "The magnetic order is in doubt, since the runs that ranked the orders may have filled the orbitals differently.", "Spin–orbit coupling takes the ground state's density of states at the Fermi level from 0.71 to 1.12 per eV per atom. So large a change may come from a sharp peak, and is then unreliable."]}, "run_times": {"this_property": ["Our DFT code, r²SCAN+rVV10 single point with Bader charges (8 atoms, 392 k-points, spin-polarised): 6.0 min on 16 vCPUs (Intel Xeon)."]}}